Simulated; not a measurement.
{"material": "amorphous Ta₅₁Ba₂₅Si₁₇Zr₇ oxide", "nominal_atomic_percent": {"Ba": 8.32, "O": 66.72, "Si": 5.66, "Ta": 16.97, "Zr": 2.33}, "how_its_cells_were_made": "The learned potential PET-MAD-S 1.6 cooled 6 melts of about 99 atoms (starting temperature 4300 to 4500 K) at 94 to 99 K/ps, with its pressure corrected to DFT's, to 45% of their starting temperature, and then to 300 K in a few ps. VASP, in r²SCAN+rVV10 without spin, then relaxed each glass's atoms and volume at 0 K. Springs kept the hot anions from pairing. So fast a quench leaves more disorder than a real glass has, and the composition may really crystallise or unmix.", "cell": "Number 4 of 6. One cell's values scatter about the glass's.", "atoms_in_the_cell": {"Ba": 8, "O": 69, "Si": 6, "Ta": 18, "Zr": 2}, "structure": {"method": "A learned potential's quench, last relaxed in r²SCAN+rVV10 by our DFT code.", "cubic_cell_side_angstrom": 11.604, "positions_angstrom": {"Ba": [[7.46, 6.94, 3.83], [5.21, 3.72, 3.15], [2.24, 2.78, 7.8], [10.29, 4.69, 6.35], [4.3, 9.16, 11.57], [0.2, 0.49, 4.71], [5.02, 5.22, 6.91], [2.16, 1.83, 0.7]], "O": [[3.71, 4.34, 9.07], [4.53, 1.18, 8.02], [0.66, 5.27, 8.52], [5.29, 2.2, 10.33], [2.1, 7.18, 3.97], [0.55, 11.25, 1.41], [4.74, 6.43, 3.18], [6.96, 0.07, 3.24], [9.68, 5.85, 4.1], [0.78, 1.15, 9.37], [9.09, 7.63, 6.04], [9.04, 9.93, 10.96], [6.79, 9.93, 1.14], [0.06, 6.92, 10.35], [5.62, 11.14, 9.48], [6.26, 5.48, 9.66], [3.77, 8.81, 5.68], [11.34, 10.34, 10.12], [6.0, 10.53, 5.41], [9.28, 10.52, 5.93], [11.04, 8.86, 0.41], [9.21, 5.29, 8.74], [6.08, 7.38, 6.09], [0.86, 4.22, 11.23], [9.44, 4.66, 11.26], [0.85, 2.89, 5.68], [10.95, 7.85, 8.23], [3.11, 10.98, 1.57], [5.79, 1.73, 1.26], [1.83, 2.09, 3.24], [10.46, 4.15, 2.18], [6.86, 9.46, 7.84], [8.96, 7.42, 10.72], [9.08, 8.15, 1.93], [9.32, 11.2, 1.61], [10.81, 3.21, 9.34], [7.47, 0.37, 10.68], [9.77, 0.83, 8.95], [0.46, 5.0, 4.08], [3.68, 6.49, 0.53], [5.51, 1.59, 4.92], [11.21, 11.08, 7.36], [2.46, 8.35, 1.71], [7.73, 2.87, 9.27], [2.74, 11.07, 10.01], [6.73, 8.88, 10.37], [3.39, 3.93, 5.26], [7.68, 1.14, 5.64], [7.12, 3.72, 0.04], [1.93, 7.06, 6.82], [2.33, 11.42, 7.4], [7.56, 0.26, 8.02], [2.65, 4.69, 2.6], [6.57, 7.13, 0.95], [4.51, 3.92, 0.4], [11.51, 9.17, 2.86], [10.7, 1.24, 11.32], [2.01, 10.11, 4.2], [0.16, 8.87, 5.81], [1.5, 9.06, 8.7], [10.03, 1.89, 6.32], [6.86, 3.92, 5.22], [3.03, 6.87, 9.53], [11.27, 6.64, 2.04], [6.28, 2.69, 7.36], [9.23, 9.5, 8.58], [8.51, 2.02, 1.71], [4.3, 9.31, 8.06], [7.63, 4.67, 2.5]], "Si": [[6.63, 2.48, 5.81], [10.72, 8.18, 1.89], [5.71, 2.87, 0.13], [10.85, 5.46, 3.11], [10.87, 1.66, 9.75], [6.52, 0.28, 4.73]], "Ta": [[7.94, 4.6, 9.87], [5.57, 9.05, 6.57], [10.61, 11.01, 0.35], [10.33, 8.47, 10.04], [2.01, 8.37, 5.33], [3.89, 11.07, 8.57], [10.09, 8.9, 6.73], [9.32, 0.45, 7.1], [7.72, 8.39, 0.48], [8.74, 3.8, 1.41], [1.84, 3.64, 4.27], [11.23, 4.94, 10.19], [1.79, 9.96, 2.34], [1.43, 7.1, 8.65], [0.95, 10.88, 8.67], [7.58, 10.31, 9.51], [3.15, 6.48, 2.35], [6.31, 1.47, 8.93]], "Zr": [[4.33, 5.41, 10.5], [7.37, 0.31, 1.29]]}}, "density": {"method": "The volume that VASP's r²SCAN+rVV10 gave after the learned potential's quench.", "known_error": "It was 4% from the measured density (root mean square) in 45 oxide glasses and dense films.", "g_per_cm3": 6.18}, "thermal_conductivity": {"method": "Calculated by the harmonic theory of Allen and Feldman, in r²SCAN+rVV10 without spin, by our plane-wave PAW DFT code. That relaxed the cell's atoms again at its volume, to 0.003 eV/Å, and found its force constants by perturbation theory, at 500 eV and Γ. They were interpolated to 4×4×4 wavevectors, with the long-ranged forces of the Born charges. A mode's diffusivity sums its couplings to the others by the heat flux, and we gave that sum's delta function a Gaussian's standard deviation of 1 meV, which is four spacings of the lower half of the modes. The modes have Bose–Einstein statistics, and the structure is frozen at every temperature. Anharmonicity, the long free paths of sound waves, any electrons' heat and a film's interfaces are left out.", "known_error": "It usually reads low, and it failed its check on films. For about 55 bulk oxide glasses at room temperature, it gave a median 0.8 of the measured value, and 0.65 to 1.1 for eight in ten. About a quarter of those were measured as diffusivities, which we multiplied by our own heat capacities. For 19 oxide and nitride films the median was 0.8 too, but that range was 0.5 to 1.6, and it predicted the changes between one laboratory's films no better than assuming none. In–Zn and In–Ga–Zn oxides read 0.45 to 0.75, and no oxide of Hf or Zr could be checked. Other temperatures are nearly unchecked, and the cold values can be much lower still, as Si₃N₄'s was at 100 K.", "cautions": ["Some of these results are doubtful; see the notes after them."], "at_300_k_w_per_m_k": 0.535, "along_x_y_and_z_at_300_k_w_per_m_k": [0.546, 0.525, 0.536], "by_temperature_w_per_m_k": {"100 K": 0.312, "150 K": 0.4, "200 K": 0.46, "250 K": 0.503, "300 K": 0.535, "400 K": 0.578, "500 K": 0.602, "600 K": 0.618}, "notes_on_the_results": {"cautions": ["In this cell, some interpolated modes away from Γ are imaginary, and are left out."]}}, "dielectric_response": {"method": "Perturbation theory in r²SCAN+rVV10 by our DFT code, on a shifted 2×2×2 mesh, with the ions' part from the harmonic modes at Γ. One soft mode can dominate that part in a cell.", "known_error": "These weren't themselves checked against measurements. In 356 oxide cells both constants were a median 2% above those of a method in VASP, whose static constant erred by about 25% against measured oxides. That one was 1.6 to 1.8 times too high for five of nine films with much La or Zr, and only 0.4 to 0.6 of the four highest measured constants, those of Nb₂O₅, SrTa₂O₆, LaLuO₃ and a bismuth borate.", "electronic_dielectric_constant": 3.53, "static_dielectric_constant": 37.1, "mean_born_charges_e": {"Ba": 2.85, "O": -2.14, "Si": 3.41, "Ta": 5.21, "Zr": 5.37}}, "run_times": ["r²SCAN+rVV10 relaxation, perturbation theory with a field and Allen–Feldman sums in our DFT code (103 atoms): 830 s on 16 vCPUs (AMD EPYC)."]}